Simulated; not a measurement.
{"series": "on α-cristobalite SiO₂(101) with 4.9 single silanols per nm²: MCl₃ binds at O–H and loses Cl as HCl", "what_changes": "the central atom M", "about": "These values are gathered from the members' own records, and the series may have further members that aren't given here. A pair of members is compared in the methods that have both. The methods disagree on it if two put it in opposite orders, each by more than any stated margin, and it's otherwise too close to tell if one is within that margin. Signs are counted likewise. A percentage is null where the mean size is within the margin. Agreement between methods doesn't show that they're right.", "quantities": [{"quantity": "the barrier from the lowest earlier minimum on the surface to the saddle, in eV", "methods_and_checks": ["Plane-wave PAW DFT on slabs in VASP 6.6.1, with no zero-point terms. A learned potential proposed the structures, r²SCAN+rVV10 converged them, and any other method is a single point on those. This sort of step missed our check against measurements. Against 4 measured apparent activation energies, of silanes with silica's OH and of water with Al–CH₃, with zero-point terms added, r²SCAN+rVV10 was off by 0.27 eV on average (31% of their mean size), and too low in 2. On the same structures the error was 0.26 eV (30%) in HSE06-D3(BJ), 0.28 eV (33%) in rev-vdW-DF2, 0.48 eV (56%) in RPBE. Of 5 differences over 0.3 eV between those cases, r²SCAN+rVV10 had the right sign in 3, and was off by 0.45 eV (55%) on average. One reference was measured in supercritical CO₂, and one is our slope through two measured rates. No barrier of a metal precursor, or on a nitride, was checked. As a rough test of energies, one molecule's ligand exchanges in r²SCAN+rVV10 released this share of a whole cycle's measured heat, which includes the film's condensation: 72% for Al₂O₃. These checks, and any counts of repeated searches, are from calculations in our DFT code, another code. On our DFT code's structures for 81 cases, VASP's barriers and energies differed from that code's by a mean 0.016 eV in r²SCAN+rVV10 (1.4% of their mean size), by 0.009 eV or less in HSE06-D3(BJ) and RPBE (under 1%), and by 0.031 eV in rev-vdW-DF2 (3%). In the 38 quickest of 64 cases that were repeated whole, r²SCAN+rVV10's values differed by a median 0.013 eV (1%). But three of those searches ended with another path or site, and had values up to fourfold, or 1.5 eV, apart. RPBE has no dispersion term, so can put a state that dispersion binds, as it does a large adsorbed molecule, far too high. The methods' agreement is therefore also counted without it. A value “on a cluster” is a hybrid's on the slab, corrected to the named method on a cluster that is cut from it, and so isn't independent of that hybrid's."], "members": [{"member": "As", "r²SCAN+rVV10": 0.87, "CCSD(T) on a cluster": 1.09, "HSE06-D3(BJ)": 0.96, "rev-vdW-DF2": 0.83, "RPBE": 0.99, "ωB97M-V on a cluster": 0.99}, {"member": "Ga (monomer)", "r²SCAN+rVV10": 0.77, "CCSD(T) on a cluster": 0.92, "HSE06-D3(BJ)": 0.86, "rev-vdW-DF2": 0.78, "RPBE": 1.05, "ωB97M-V on a cluster": 0.9}, {"member": "In (monomer)", "r²SCAN+rVV10": 0.66, "CCSD(T) on a cluster": 0.78, "HSE06-D3(BJ)": 0.76, "rev-vdW-DF2": 0.69, "RPBE": 0.99, "ωB97M-V on a cluster": 0.8}, {"member": "P", "r²SCAN+rVV10": 1.19, "CCSD(T) on a cluster": 1.38, "HSE06-D3(BJ)": 1.24, "rev-vdW-DF2": 1.16, "RPBE": 1.37, "ωB97M-V on a cluster": 1.24}], "agreement": {"margin": 0.03, "all methods but CCSD(T) on a cluster and RPBE and ωB97M-V on a cluster": {"on_each_member's_sign": {"agree": 4, "disagree": 0}, "on_each_pair's_order": {"agree": 6, "disagree": 0}}, "all methods": {"on_each_member's_sign": {"agree": 4, "disagree": 0}, "on_each_pair's_order": {"agree": 4, "disagree": 1, "too_close_to_tell": 1}}, "HSE06-D3(BJ) against r²SCAN+rVV10": {"on_each_member's_sign": {"agree": 4, "disagree": 0}, "on_each_pair's_order": {"agree": 6, "disagree": 0}, "mean_difference": 0.0825, "mean_absolute_difference_as_percent_of_the_mean_size": 9.5, "mean_absolute_difference_in_changes_between_members_as_percent_of_their_mean_size": 8.9}, "rev-vdW-DF2 against r²SCAN+rVV10": {"on_each_member's_sign": {"agree": 4, "disagree": 0}, "on_each_pair's_order": {"agree": 6, "disagree": 0}, "mean_difference": -0.0075, "mean_absolute_difference_as_percent_of_the_mean_size": 3.2, "mean_absolute_difference_in_changes_between_members_as_percent_of_their_mean_size": 14.8}, "CCSD(T) on a cluster against r²SCAN+rVV10": {"on_each_member's_sign": {"agree": 4, "disagree": 0}, "on_each_pair's_order": {"agree": 6, "disagree": 0}, "mean_difference": 0.17, "mean_absolute_difference_as_percent_of_the_mean_size": 19.5, "mean_absolute_difference_in_changes_between_members_as_percent_of_their_mean_size": 20.1}, "RPBE against r²SCAN+rVV10": {"on_each_member's_sign": {"agree": 4, "disagree": 0}, "on_each_pair's_order": {"agree": 4, "disagree": 1, "too_close_to_tell": 1}, "mean_difference": 0.228, "mean_absolute_difference_as_percent_of_the_mean_size": 26.1, "mean_absolute_difference_in_changes_between_members_as_percent_of_their_mean_size": 43.2}, "ωB97M-V on a cluster against r²SCAN+rVV10": {"on_each_member's_sign": {"agree": 4, "disagree": 0}, "on_each_pair's_order": {"agree": 6, "disagree": 0}, "mean_difference": 0.11, "mean_absolute_difference_as_percent_of_the_mean_size": 12.6, "mean_absolute_difference_in_changes_between_members_as_percent_of_their_mean_size": 16.6}}}, {"quantity": "the largest rise on the whole way from the reactants to the products, any desorption included, in eV", "methods_and_checks": ["Plane-wave PAW DFT on slabs in VASP 6.6.1, with no zero-point terms. A learned potential proposed the structures, r²SCAN+rVV10 converged them, and any other method is a single point on those. This sort of step missed our check against measurements. Against 4 measured apparent activation energies, of silanes with silica's OH and of water with Al–CH₃, with zero-point terms added, r²SCAN+rVV10 was off by 0.27 eV on average (31% of their mean size), and too low in 2. On the same structures the error was 0.26 eV (30%) in HSE06-D3(BJ), 0.28 eV (33%) in rev-vdW-DF2, 0.48 eV (56%) in RPBE. Of 5 differences over 0.3 eV between those cases, r²SCAN+rVV10 had the right sign in 3, and was off by 0.45 eV (55%) on average. One reference was measured in supercritical CO₂, and one is our slope through two measured rates. No barrier of a metal precursor, or on a nitride, was checked. As a rough test of energies, one molecule's ligand exchanges in r²SCAN+rVV10 released this share of a whole cycle's measured heat, which includes the film's condensation: 72% for Al₂O₃. These checks, and any counts of repeated searches, are from calculations in our DFT code, another code. On our DFT code's structures for 81 cases, VASP's barriers and energies differed from that code's by a mean 0.016 eV in r²SCAN+rVV10 (1.4% of their mean size), by 0.009 eV or less in HSE06-D3(BJ) and RPBE (under 1%), and by 0.031 eV in rev-vdW-DF2 (3%). In the 38 quickest of 64 cases that were repeated whole, r²SCAN+rVV10's values differed by a median 0.013 eV (1%). But three of those searches ended with another path or site, and had values up to fourfold, or 1.5 eV, apart. RPBE has no dispersion term, so can put a state that dispersion binds, as it does a large adsorbed molecule, far too high. The methods' agreement is therefore also counted without it. A value “on a cluster” is a hybrid's on the slab, corrected to the named method on a cluster that is cut from it, and so isn't independent of that hybrid's."], "members": [{"member": "As", "r²SCAN+rVV10": 0.87, "CCSD(T) on a cluster": 1.09, "HSE06-D3(BJ)": 0.96, "rev-vdW-DF2": 0.83, "RPBE": 1.13, "ωB97M-V on a cluster": 0.99}, {"member": "Ga (monomer)", "r²SCAN+rVV10": 0.77, "CCSD(T) on a cluster": 0.92, "HSE06-D3(BJ)": 0.86, "rev-vdW-DF2": 0.78, "RPBE": 1.05, "ωB97M-V on a cluster": 0.9}, {"member": "In (monomer)", "r²SCAN+rVV10": 1.07, "CCSD(T) on a cluster": 1.01, "HSE06-D3(BJ)": 1.11, "rev-vdW-DF2": 1.03, "RPBE": 0.99, "ωB97M-V on a cluster": 1.06}, {"member": "P", "r²SCAN+rVV10": 1.19, "CCSD(T) on a cluster": 1.38, "HSE06-D3(BJ)": 1.24, "rev-vdW-DF2": 1.16, "RPBE": 1.57, "ωB97M-V on a cluster": 1.24}], "agreement": {"margin": 0.03, "all methods but CCSD(T) on a cluster and RPBE and ωB97M-V on a cluster": {"on_each_member's_sign": {"agree": 4, "disagree": 0}, "on_each_pair's_order": {"agree": 6, "disagree": 0}}, "all methods": {"on_each_member's_sign": {"agree": 4, "disagree": 0}, "on_each_pair's_order": {"agree": 4, "disagree": 2}}, "HSE06-D3(BJ) against r²SCAN+rVV10": {"on_each_member's_sign": {"agree": 4, "disagree": 0}, "on_each_pair's_order": {"agree": 6, "disagree": 0}, "mean_difference": 0.0675, "mean_absolute_difference_as_percent_of_the_mean_size": 6.9, "mean_absolute_difference_in_changes_between_members_as_percent_of_their_mean_size": 13.0}, "rev-vdW-DF2 against r²SCAN+rVV10": {"on_each_member's_sign": {"agree": 4, "disagree": 0}, "on_each_pair's_order": {"agree": 6, "disagree": 0}, "mean_difference": -0.025, "mean_absolute_difference_as_percent_of_the_mean_size": 3.1, "mean_absolute_difference_in_changes_between_members_as_percent_of_their_mean_size": 11.0}, "CCSD(T) on a cluster against r²SCAN+rVV10": {"on_each_member's_sign": {"agree": 4, "disagree": 0}, "on_each_pair's_order": {"agree": 5, "disagree": 1}, "mean_difference": 0.125, "mean_absolute_difference_as_percent_of_the_mean_size": 15.9, "mean_absolute_difference_in_changes_between_members_as_percent_of_their_mean_size": 60.3}, "RPBE against r²SCAN+rVV10": {"on_each_member's_sign": {"agree": 4, "disagree": 0}, "on_each_pair's_order": {"agree": 4, "disagree": 2}, "mean_difference": 0.21, "mean_absolute_difference_as_percent_of_the_mean_size": 25.6, "mean_absolute_difference_in_changes_between_members_as_percent_of_their_mean_size": 95.9}, "ωB97M-V on a cluster against r²SCAN+rVV10": {"on_each_member's_sign": {"agree": 4, "disagree": 0}, "on_each_pair's_order": {"agree": 6, "disagree": 0}, "mean_difference": 0.0725, "mean_absolute_difference_as_percent_of_the_mean_size": 7.9, "mean_absolute_difference_in_changes_between_members_as_percent_of_their_mean_size": 33.6}}}, {"quantity": "the saddle's energy from the gas, in eV", "methods_and_checks": ["Plane-wave PAW DFT on slabs in VASP 6.6.1, with no zero-point terms. A learned potential proposed the structures, r²SCAN+rVV10 converged them, and any other method is a single point on those. This sort of step missed our check against measurements. Against 4 measured apparent activation energies, of silanes with silica's OH and of water with Al–CH₃, with zero-point terms added, r²SCAN+rVV10 was off by 0.27 eV on average (31% of their mean size), and too low in 2. On the same structures the error was 0.26 eV (30%) in HSE06-D3(BJ), 0.28 eV (33%) in rev-vdW-DF2, 0.48 eV (56%) in RPBE. Of 5 differences over 0.3 eV between those cases, r²SCAN+rVV10 had the right sign in 3, and was off by 0.45 eV (55%) on average. One reference was measured in supercritical CO₂, and one is our slope through two measured rates. No barrier of a metal precursor, or on a nitride, was checked. As a rough test of energies, one molecule's ligand exchanges in r²SCAN+rVV10 released this share of a whole cycle's measured heat, which includes the film's condensation: 72% for Al₂O₃. These checks, and any counts of repeated searches, are from calculations in our DFT code, another code. On our DFT code's structures for 81 cases, VASP's barriers and energies differed from that code's by a mean 0.016 eV in r²SCAN+rVV10 (1.4% of their mean size), by 0.009 eV or less in HSE06-D3(BJ) and RPBE (under 1%), and by 0.031 eV in rev-vdW-DF2 (3%). In the 38 quickest of 64 cases that were repeated whole, r²SCAN+rVV10's values differed by a median 0.013 eV (1%). But three of those searches ended with another path or site, and had values up to fourfold, or 1.5 eV, apart. RPBE has no dispersion term, so can put a state that dispersion binds, as it does a large adsorbed molecule, far too high. The methods' agreement is therefore also counted without it. A value “on a cluster” is a hybrid's on the slab, corrected to the named method on a cluster that is cut from it, and so isn't independent of that hybrid's."], "members": [{"member": "As", "r²SCAN+rVV10": 0.3, "CCSD(T) on a cluster": 0.47, "HSE06-D3(BJ)": 0.31, "rev-vdW-DF2": 0.31, "RPBE": 1.13, "ωB97M-V on a cluster": 0.36}, {"member": "Ga (monomer)", "r²SCAN+rVV10": -0.54, "CCSD(T) on a cluster": -0.41, "HSE06-D3(BJ)": -0.47, "rev-vdW-DF2": -0.35, "RPBE": 0.61, "ωB97M-V on a cluster": -0.44}, {"member": "In (monomer)", "r²SCAN+rVV10": -0.66, "CCSD(T) on a cluster": -0.62, "HSE06-D3(BJ)": -0.6, "rev-vdW-DF2": -0.46, "RPBE": 0.49, "ωB97M-V on a cluster": -0.61}, {"member": "P", "r²SCAN+rVV10": 0.73, "CCSD(T) on a cluster": 0.86, "HSE06-D3(BJ)": 0.7, "rev-vdW-DF2": 0.73, "RPBE": 1.57, "ωB97M-V on a cluster": 0.71}], "agreement": {"margin": 0.03, "all methods but CCSD(T) on a cluster and RPBE and ωB97M-V on a cluster": {"on_each_member's_sign": {"agree": 4, "disagree": 0}, "on_each_pair's_order": {"agree": 6, "disagree": 0}}, "all methods": {"on_each_member's_sign": {"agree": 2, "disagree": 2}, "on_each_pair's_order": {"agree": 6, "disagree": 0}}, "HSE06-D3(BJ) against r²SCAN+rVV10": {"on_each_member's_sign": {"agree": 4, "disagree": 0}, "on_each_pair's_order": {"agree": 6, "disagree": 0}, "mean_difference": 0.0275, "mean_absolute_difference_as_percent_of_the_mean_size": 7.6, "mean_absolute_difference_in_changes_between_members_as_percent_of_their_mean_size": 7.0}, "rev-vdW-DF2 against r²SCAN+rVV10": {"on_each_member's_sign": {"agree": 4, "disagree": 0}, "on_each_pair's_order": {"agree": 6, "disagree": 0}, "mean_difference": 0.1, "mean_absolute_difference_as_percent_of_the_mean_size": 17.9, "mean_absolute_difference_in_changes_between_members_as_percent_of_their_mean_size": 15.6}, "CCSD(T) on a cluster against r²SCAN+rVV10": {"on_each_member's_sign": {"agree": 4, "disagree": 0}, "on_each_pair's_order": {"agree": 6, "disagree": 0}, "mean_difference": 0.118, "mean_absolute_difference_as_percent_of_the_mean_size": 21.1, "mean_absolute_difference_in_changes_between_members_as_percent_of_their_mean_size": 7.8}, "RPBE against r²SCAN+rVV10": {"on_each_member's_sign": {"agree": 2, "disagree": 2}, "on_each_pair's_order": {"agree": 6, "disagree": 0}, "mean_difference": 0.992, "mean_absolute_difference_as_percent_of_the_mean_size": 178.0, "mean_absolute_difference_in_changes_between_members_as_percent_of_their_mean_size": 25.3}, "ωB97M-V on a cluster against r²SCAN+rVV10": {"on_each_member's_sign": {"agree": 4, "disagree": 0}, "on_each_pair's_order": {"agree": 6, "disagree": 0}, "mean_difference": 0.0475, "mean_absolute_difference_as_percent_of_the_mean_size": 10.3, "mean_absolute_difference_in_changes_between_members_as_percent_of_their_mean_size": 7.4}}}, {"quantity": "the adsorption energy, in eV", "methods_and_checks": ["Plane-wave PAW DFT on slabs in VASP 6.6.1, with no zero-point terms. A learned potential proposed the structures, r²SCAN+rVV10 converged them, and any other method is a single point on those. This sort of step missed our check against measurements. Against 4 measured apparent activation energies, of silanes with silica's OH and of water with Al–CH₃, with zero-point terms added, r²SCAN+rVV10 was off by 0.27 eV on average (31% of their mean size), and too low in 2. On the same structures the error was 0.26 eV (30%) in HSE06-D3(BJ), 0.28 eV (33%) in rev-vdW-DF2, 0.48 eV (56%) in RPBE. Of 5 differences over 0.3 eV between those cases, r²SCAN+rVV10 had the right sign in 3, and was off by 0.45 eV (55%) on average. One reference was measured in supercritical CO₂, and one is our slope through two measured rates. No barrier of a metal precursor, or on a nitride, was checked. As a rough test of energies, one molecule's ligand exchanges in r²SCAN+rVV10 released this share of a whole cycle's measured heat, which includes the film's condensation: 72% for Al₂O₃. These checks, and any counts of repeated searches, are from calculations in our DFT code, another code. On our DFT code's structures for 81 cases, VASP's barriers and energies differed from that code's by a mean 0.016 eV in r²SCAN+rVV10 (1.4% of their mean size), by 0.009 eV or less in HSE06-D3(BJ) and RPBE (under 1%), and by 0.031 eV in rev-vdW-DF2 (3%). In the 38 quickest of 64 cases that were repeated whole, r²SCAN+rVV10's values differed by a median 0.013 eV (1%). But three of those searches ended with another path or site, and had values up to fourfold, or 1.5 eV, apart. RPBE has no dispersion term, so can put a state that dispersion binds, as it does a large adsorbed molecule, far too high. The methods' agreement is therefore also counted without it. A value “on a cluster” is a hybrid's on the slab, corrected to the named method on a cluster that is cut from it, and so isn't independent of that hybrid's."], "members": [{"member": "As", "r²SCAN+rVV10": -0.57, "CCSD(T) on a cluster": -0.61, "HSE06-D3(BJ)": -0.64, "rev-vdW-DF2": -0.52, "RPBE": 0.14, "ωB97M-V on a cluster": -0.63}, {"member": "Ga (monomer)", "r²SCAN+rVV10": -1.31, "CCSD(T) on a cluster": -1.33, "HSE06-D3(BJ)": -1.32, "rev-vdW-DF2": -1.13, "RPBE": -0.44, "ωB97M-V on a cluster": -1.34}, {"member": "In (monomer)", "r²SCAN+rVV10": -1.33, "CCSD(T) on a cluster": -1.4, "HSE06-D3(BJ)": -1.36, "rev-vdW-DF2": -1.15, "RPBE": -0.5, "ωB97M-V on a cluster": -1.41}, {"member": "P", "r²SCAN+rVV10": -0.46, "CCSD(T) on a cluster": -0.52, "HSE06-D3(BJ)": -0.54, "rev-vdW-DF2": -0.43, "RPBE": 0.2, "ωB97M-V on a cluster": -0.53}], "agreement": {"margin": 0.03, "all methods but CCSD(T) on a cluster and RPBE and ωB97M-V on a cluster": {"on_each_member's_sign": {"agree": 4, "disagree": 0}, "on_each_pair's_order": {"agree": 5, "disagree": 0, "too_close_to_tell": 1}}, "all methods": {"on_each_member's_sign": {"agree": 2, "disagree": 2}, "on_each_pair's_order": {"agree": 5, "disagree": 0, "too_close_to_tell": 1}}, "HSE06-D3(BJ) against r²SCAN+rVV10": {"on_each_member's_sign": {"agree": 4, "disagree": 0}, "on_each_pair's_order": {"agree": 5, "disagree": 0, "too_close_to_tell": 1}, "mean_difference": -0.0475, "mean_absolute_difference_as_percent_of_the_mean_size": 5.2, "mean_absolute_difference_in_changes_between_members_as_percent_of_their_mean_size": 7.5}, "rev-vdW-DF2 against r²SCAN+rVV10": {"on_each_member's_sign": {"agree": 4, "disagree": 0}, "on_each_pair's_order": {"agree": 5, "disagree": 0, "too_close_to_tell": 1}, "mean_difference": 0.11, "mean_absolute_difference_as_percent_of_the_mean_size": 12.0, "mean_absolute_difference_in_changes_between_members_as_percent_of_their_mean_size": 17.3}, "CCSD(T) on a cluster against r²SCAN+rVV10": {"on_each_member's_sign": {"agree": 4, "disagree": 0}, "on_each_pair's_order": {"agree": 5, "disagree": 0, "too_close_to_tell": 1}, "mean_difference": -0.0475, "mean_absolute_difference_as_percent_of_the_mean_size": 5.2, "mean_absolute_difference_in_changes_between_members_as_percent_of_their_mean_size": 5.1}, "RPBE against r²SCAN+rVV10": {"on_each_member's_sign": {"agree": 2, "disagree": 2}, "on_each_pair's_order": {"agree": 5, "disagree": 0, "too_close_to_tell": 1}, "mean_difference": 0.768, "mean_absolute_difference_as_percent_of_the_mean_size": 83.7, "mean_absolute_difference_in_changes_between_members_as_percent_of_their_mean_size": 22.4}, "ωB97M-V on a cluster against r²SCAN+rVV10": {"on_each_member's_sign": {"agree": 4, "disagree": 0}, "on_each_pair's_order": {"agree": 5, "disagree": 0, "too_close_to_tell": 1}, "mean_difference": -0.06, "mean_absolute_difference_as_percent_of_the_mean_size": 6.5, "mean_absolute_difference_in_changes_between_members_as_percent_of_their_mean_size": 4.8}}}, {"quantity": "the reaction energy, in eV", "methods_and_checks": ["Plane-wave PAW DFT on slabs in VASP 6.6.1, with no zero-point terms. A learned potential proposed the structures, r²SCAN+rVV10 converged them, and any other method is a single point on those. This sort of step missed our check against measurements. Against 4 measured apparent activation energies, of silanes with silica's OH and of water with Al–CH₃, with zero-point terms added, r²SCAN+rVV10 was off by 0.27 eV on average (31% of their mean size), and too low in 2. On the same structures the error was 0.26 eV (30%) in HSE06-D3(BJ), 0.28 eV (33%) in rev-vdW-DF2, 0.48 eV (56%) in RPBE. Of 5 differences over 0.3 eV between those cases, r²SCAN+rVV10 had the right sign in 3, and was off by 0.45 eV (55%) on average. One reference was measured in supercritical CO₂, and one is our slope through two measured rates. No barrier of a metal precursor, or on a nitride, was checked. As a rough test of energies, one molecule's ligand exchanges in r²SCAN+rVV10 released this share of a whole cycle's measured heat, which includes the film's condensation: 72% for Al₂O₃. These checks, and any counts of repeated searches, are from calculations in our DFT code, another code. On our DFT code's structures for 81 cases, VASP's barriers and energies differed from that code's by a mean 0.016 eV in r²SCAN+rVV10 (1.4% of their mean size), by 0.009 eV or less in HSE06-D3(BJ) and RPBE (under 1%), and by 0.031 eV in rev-vdW-DF2 (3%). In the 38 quickest of 64 cases that were repeated whole, r²SCAN+rVV10's values differed by a median 0.013 eV (1%). But three of those searches ended with another path or site, and had values up to fourfold, or 1.5 eV, apart. RPBE has no dispersion term, so can put a state that dispersion binds, as it does a large adsorbed molecule, far too high. The methods' agreement is therefore also counted without it. A value “on a cluster” is a hybrid's on the slab, corrected to the named method on a cluster that is cut from it, and so isn't independent of that hybrid's."], "members": [{"member": "As", "r²SCAN+rVV10": 0.01, "HSE06-D3(BJ)": -0.09, "rev-vdW-DF2": 0.04, "RPBE": 0.39}, {"member": "Ga (monomer)", "r²SCAN+rVV10": -0.54, "CCSD(T) on a cluster": -0.67, "HSE06-D3(BJ)": -0.53, "rev-vdW-DF2": -0.38, "RPBE": 0.2, "ωB97M-V on a cluster": -0.61}, {"member": "In (monomer)", "r²SCAN+rVV10": -0.41, "HSE06-D3(BJ)": -0.42, "rev-vdW-DF2": -0.25, "RPBE": 0.29}, {"member": "P", "r²SCAN+rVV10": -0.32, "HSE06-D3(BJ)": -0.41, "rev-vdW-DF2": -0.25, "RPBE": 0.09}], "agreement": {"margin": 0.03, "all methods but RPBE and CCSD(T) on a cluster and ωB97M-V on a cluster": {"on_each_member's_sign": {"agree": 3, "disagree": 1}, "on_each_pair's_order": {"agree": 5, "disagree": 0, "too_close_to_tell": 1}}, "all methods": {"on_each_member's_sign": {"agree": 0, "disagree": 4}, "on_each_pair's_order": {"agree": 4, "disagree": 2}}, "HSE06-D3(BJ) against r²SCAN+rVV10": {"on_each_member's_sign": {"agree": 3, "disagree": 0, "too_close_to_tell": 1}, "on_each_pair's_order": {"agree": 5, "disagree": 0, "too_close_to_tell": 1}, "mean_difference": -0.0475, "mean_absolute_difference_as_percent_of_the_mean_size": 16.4, "mean_absolute_difference_in_changes_between_members_as_percent_of_their_mean_size": 23.6}, "rev-vdW-DF2 against r²SCAN+rVV10": {"on_each_member's_sign": {"agree": 3, "disagree": 0, "too_close_to_tell": 1}, "on_each_pair's_order": {"agree": 5, "disagree": 0, "too_close_to_tell": 1}, "mean_difference": 0.105, "mean_absolute_difference_as_percent_of_the_mean_size": 32.8, "mean_absolute_difference_in_changes_between_members_as_percent_of_their_mean_size": 27.6}, "RPBE against r²SCAN+rVV10": {"on_each_member's_sign": {"agree": 0, "disagree": 3, "too_close_to_tell": 1}, "on_each_pair's_order": {"agree": 4, "disagree": 2}, "mean_difference": 0.557, "mean_absolute_difference_as_percent_of_the_mean_size": 174.2, "mean_absolute_difference_in_changes_between_members_as_percent_of_their_mean_size": 78.7}}}]}